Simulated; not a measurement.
{"fragment": "Mo(CH2CHCHCH)", "formula": "MoC4H5", "face": "Mo(110)", "about": "Part of a network of reactions for the thermal atomic layer deposition of Mo on itself. The slab was cut from the crystal at rev-vdW-DF2's lattice (a = 3.149 Å), and is 6.7 Å thick, with its lowest 50% of atoms held. In rev-vdW-DF2's tests of this slab with Cl, CO and an adatom, a finer k-mesh than the energies' moved an energy of adsorption by up to 0.03 eV (1.5%), a wider cell (where the site was the same) by 0.02 eV (0.8%), and more held layers by 0.02 eV (0.9%), where the percentages are of those energies' mean size. ", "method": "Plane-wave PAW DFT. rev-vdW-DF2 made the structures and vibrations, from starts that learned potentials proposed, and r²SCAN+rVV10, optB88-vdW and RPBE are single points on those structures. optB88-vdW is close kin to rev-vdW-DF2, so their agreement shows little, and RPBE has no dispersion, so it binds large fragments too weakly. A star marks what is adsorbed. Each fragment is alone in its cell on a clean face, where a film that grows is crowded and rough. Energies are electronic, with no zero-point energy unless they say so. The slab is Mo64, with its lowest 32 atoms held, in a cell of 1.12 nm² by 22.5 Å, with a dipole correction. Its k-mesh is 2×2 shifted for structures and 3×3 for energies, which are extrapolated from a Gaussian smearing of 0.2 eV. Each energy had a search for lower electronic states. rev-vdW-DF2's also tested for a magnet, and the other methods have spin only where it found one. Free molecules and solids were relaxed in rev-vdW-DF2 too, in cells and meshes of their own, and each method has one cutoff for them and the slab. Atoms count as bonded within 1.22 times the sum of their covalent radii plus 0.1 Å, and hollows of different stacking aren't told apart. Wavenumbers are with the slab held still, so by the reduced mass the stretch of a bond to one of its atoms is too low, by up to about half where that atom is much the lighter.", "search": "The learned potential PET-MAD relaxed 112 starts, which were made by docking it at random sites. It then tried 96 changes to the lowest. Another learned potential relaxed 144 more starts. DFT relaxed 6 of the proposed structures. Its state came from none of those searches' starts, but from a second search or a saddle's descent.", "known_errors": ["Against 9 binding energies of H, O and small molecules on Ru, Rh and Ir, derived from measurements, the mean absolute error was 0.33 eV (29% of the mean size) in rev-vdW-DF2, 0.49 (43%) in r²SCAN+rVV10, 0.33 (29%) in optB88-vdW and 0.29 (25%) in RPBE. In rev-vdW-DF2, all of them were too strong. RPBE's error is mostly that of NH₃ and two alkanes, which it binds too weakly or not at all. In rev-vdW-DF2, 7 differences between them of over 0.2 eV (0.61 on average) were 25% off, and 100% had the right sign. So rev-vdW-DF2 missed our pass mark (0.2 eV and 25%, with differences under 50% off and 85% right in sign). Trends between faces are barely tested. No measured case had a halogen, a precursor or a large ligand, or was on Mo or a compound.", "In all 26 whole reactions that were checked against tabulated enthalpies (of metal halides, carbonyls and RuO₄), all four methods put the way from the gaseous precursor to the film too far uphill, by a mean 1.6 to 1.9 eV a molecule (47% to 57% of the mean size). Their spread doesn't show this error, and how it's shared among the steps is unknown.", "A random 75 early fragments were searched again, about three times as hard and from another seed. In rev-vdW-DF2 that found a state over 0.1 eV lower (3% of a mean formation energy) in 6 of them, by at most 0.8 eV. The larger ones among them had had about 50 to 65 starts on PET-MAD, where later ones have 112."], "first_starts_that_became_something_else_on_PET-MAD": {"Mo(CH2CCHCH)* + H*": 2, "Mo(CH2CHCCH)* + H*": 1, "MoH(CH2CCHCH)*": 1, "Mo(CHCHCHC)* + 2 H*": 1}, "formation_energy_eV": {"reaction": "Mo(solid) + 4 CH4(g) → Mo(CH2CHCHCH)* + 5.5 H2(g)", "rev-vdW-DF2": 3.32, "r²SCAN+rVV10": 3.67, "optB88-vdW": 3.4, "RPBE": 4.9, "range": "1.58 eV, 41% of their mean size (0.35 eV without RPBE)", "signs": "agree"}, "in_rev-vdW-DF2": {"bonded": "Mo to 4 Mo; C to 3 Mo; C to 2 Mo (×2); C to 1 Mo", "bonds_to_the_slab_Å": {"Mo1–Mo(s)": [2.4, 2.41, 2.61, 3.01], "C2–Mo(s)": [2.19, 2.23, 2.27], "C4–Mo(s)": [2.39, 2.41], "C6–Mo(s)": [2.21], "C8–Mo(s)": [2.32, 2.4]}, "own_bonds_Å": {"C2–C4": 1.48, "Mo1–C6": 2.61, "C4–C6": 1.48, "C6–C8": 1.5}, "bader_charge_e": -1.49, "bader_charges_e": {"Mo1": 0.04, "C2": -0.71, "C4": -0.23, "C6": -0.24, "C8": -0.37}, "work_function_eV": {"clean": 4.84, "with_it": 4.11}, "d_band_centre_of_the_bonded_atoms_when_clean_eV": -0.21, "largest_move_of_a_slab_atom_Å": 0.21, "wavenumbers_cm-1": "91 130 190 224 237 268 304 349 367 428 441 478 591 654 777 837 913 956 992 1031 1081 1092 1224 1267 1316 2671 2695 2753 2869 2949", "poses_and_their_eV_above_it_on_the_structures_mesh": [["Mo to 4 Mo; C to 3 Mo; C to 2 Mo (×2); C to 1 Mo", 0.0], ["Mo to 4 Mo; C to 3 Mo; H to 1 Mo; C to 1 Mo; C to 2 Mo (×2)", 0.22], ["Mo to 4 Mo; C to 3 Mo (×2); H to 1 Mo (×2); C to 1 Mo (×2)", 0.24], ["Mo to 4 Mo; C to 2 Mo (×4)", 0.25], ["Mo to 4 Mo; C to 1 Mo (×2); C to 3 Mo; H to 1 Mo (×2); C to 2 Mo", 0.31], ["Mo to 4 Mo; C to 3 Mo; H to 1 Mo; C to 1 Mo; C to 2 Mo (×2)", 0.34]], "structure_Å": "Mo1 0.00 0.00 1.84; C2 -3.98 2.83 1.53; H3 -4.62 3.37 2.27; C4 -2.65 2.41 2.03; H5 -2.11 3.08 2.72; C6 -2.39 0.97 2.24; H7 -1.76 0.75 3.14; C8 -3.57 0.08 1.99; H9 -4.46 0.32 2.61; H10 -3.32 -0.99 2.23; Mo(s) -1.60 1.25 0.20; Mo(s) -0.72 -1.41 0.03; Mo(s) 1.09 1.18 0.04; Mo(s) 2.00 -1.40 0.07; Mo(s) -2.58 3.74 0.05; Mo(s) -4.48 1.12 0.12; Mo(s) -5.31 3.77 0.06; Mo(s) -3.45 -1.36 0.07"}, "run_times": ["a search for a fragment's poses with the learned potential PET-MAD (74 atoms): 1,132 s on 16 vCPUs (Intel Xeon).", "relaxations with a learned potential, and not DFT (74 atoms): 20 s on one shared H100.", "rev-vdW-DF2 relaxation of a slab, 7 runs (64 to 74 atoms): 29 to 192 s each on 16 vCPUs (AMD EPYC, Intel Xeon).", "rev-vdW-DF2 single point on a slab, with a search for lower electronic states, 3 runs (64 to 74 atoms): 19 to 363 s each on 16 vCPUs (AMD EPYC).", "r²SCAN+rVV10 single point on a slab, with a search for lower electronic states, 2 runs (64 to 74 atoms): 123 to 289 s each on 16 vCPUs (AMD EPYC, Intel Xeon).", "optB88-vdW single point on a slab, with a search for lower electronic states, 2 runs (64 to 74 atoms): 37 to 120 s each on 16 vCPUs (AMD EPYC, Intel Xeon).", "RPBE single point on a slab, with a search for lower electronic states, 2 runs (64 to 74 atoms): 32 to 59 s each on 16 vCPUs (AMD EPYC).", "rev-vdW-DF2 force constants of an adsorbate by finite differences in the DFT code, 2 runs (74 atoms): 602 to 1,123 s each on 16 vCPUs (AMD EPYC, Intel Xeon)."]}